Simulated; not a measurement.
{"formula": "BaCaMnS3", "space_group": "Cmcm", "property": "band gap", "method": {"name": "HSE06, without phonons or spin–orbit coupling", "program": "dft", "known_error": "In our tests on eight chalcogenides of divalent manganese, HSE06 missed the measured gap by 0.3 eV on average, and was about 1 eV too narrow in the one oxide."}, "notes": ["Whether the gap is direct is judged in the zone of the magnetic cell, which is twice as large as the crystal's primitive cell and folds its bands.", "Excitations within a partly filled d shell can absorb light far below this gap.", "The remaining notes are on the crystal's structure and ground state.", "r²SCAN+rVV10 can choose the wrong magnetic order, or give one to a crystal that really has none."], "structure": {"cell": {"a": 4.116, "b": 13.625, "c": 10.521}, "sites": [["Ba", "4c", 0, 0.2537, 0.25], ["Ca", "4a", 0, 0, 0], ["Mn", "4c", 0, 0.5309, 0.25], ["S", "4c", 0, 0.9342, 0.25], ["S", "8f", 0, 0.3661, 0.5704]], "relaxed_in": "r²SCAN+rVV10", "starting_structure": "a calculated one from the Open Quantum Materials Database"}, "values": {"band_gap_eV": 2.8, "gap_type": "direct", "least_direct_gap_eV": 2.8}, "ground_state": {"method": "r²SCAN+rVV10", "program": "dft", "energy_above_hull_meV_per_atom": 40, "band_gap_eV": 1.86, "magnetic_order": "antiferromagnetic"}, "run_times": {"this_property": ["HSE06 single point with band energies (24 atoms, 12 k-points, bands at 7 k-points, spin-polarised): 3.8 min on 16 vCPUs (AMD EPYC)."]}}